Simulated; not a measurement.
{"formula": "CoPS", "space_group": "Pca2_1", "property": "effective masses", "method": {"name": "r²SCAN without spin–orbit coupling or phonons, as the bare bands' conductivity masses, averaged over each edge's carriers at 300 K", "program": "The DFT code and BoltzTraP2 26.3.1", "known_error": "We have no test on the edges of a gap that may lie between d levels, whose masses depend strongly on the functional."}, "notes": ["A carrier's mass is the harmonic mean over directions.", "The distance to the next band is the least at one k-point, among the states within 0.1 eV of the edge.", "Coordinates of k are in the reciprocal axes of the conventional cell.", "The remaining notes are on the crystal's structure and ground state.", "The gap in r²SCAN is typically 20 to 30% too narrow, by our tests."], "values": {"electron_mass_mₑ": 2.4, "electron_masses_by_direction_mₑ": {"along b": 1.9, "along a": 2.5, "along c": 3.4}, "electron_density_of_states_mass_mₑ": 3.9, "effective_density_of_conduction_states_at_300_K_per_cm3": 1.9e+20, "conduction_bottom_at": "near k = (0, 0.12, 0.03)", "distance_to_the_next_conduction_band_eV": 0.02, "hole_mass_mₑ": 0.61, "hole_masses_by_direction_mₑ": {"along a": 0.59, "along c": 0.6, "along b": 0.64}, "hole_density_of_states_mass_mₑ": 2.8, "effective_density_of_valence_states_at_300_K_per_cm3": 1.2e+20, "valence_top_at": "near k = (0.38, 0.01, 0.39)", "distance_to_the_next_valence_band_eV": 0.07}, "structure": {"cell": {"a": 5.401, "b": 5.422, "c": 5.39}, "sites": [["Co", "4a", 0.0044, 0.2464, 0], ["P", "4a", 0.1152, 0.1307, 0.3835], ["S", "4a", 0.1143, 0.6373, 0.1119]], "relaxed_in": "r²SCAN", "starting_structure": "a calculated one from the Open Quantum Materials Database"}, "ground_state": {"method": "r²SCAN", "program": "dft", "energy_above_hull_meV_per_atom": 0, "magnetic_order": "none"}, "run_times": {"this_property": ["r²SCAN single point with band energies, 2 runs (12 atoms, 54 k-points): 8 s (bands at 2 k-points) and 22 s (bands at 75 k-points) on 4 vCPUs (AMD EPYC).", "r²SCAN single point with band energies, 5 runs (12 atoms, 54 k-points): from 11 s (bands at 254 k-points) to 29 s (bands at 320 k-points) on 16 vCPUs (AMD EPYC), summing to 84 s.", "BoltzTraP2, band interpolation and Boltzmann transport (12 atoms, 8 bands, 820 irreducible k-points): 42 s on 4 vCPUs (AMD EPYC).", "Together these used 27 vCPU-minutes."]}}